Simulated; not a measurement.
{"formula": "Hf4Co4Si7", "space_group": "I4/mmm", "property": "Bader charges", "method": {"name": "r²SCAN, with Bader's analysis of the density", "program": "our DFT code", "known_error": "In our tests on over 100 crystals, our DFT code's and VASP's mean charges of an element differed by 0.01 e in the median, and by about 0.3 e at most, in perchlorates, where our DFT code's match a calculation with all the electrons."}, "notes": ["Sites are numbered by element in the order of the structure's list, and are given only where an element's atoms differ by 0.05 e or more.", "A Bader charge is not an oxidation state: in a salt it's usually smaller, and in an alloy it also counts how the atoms share the space.", "Our own script averages the atoms' charges, and gives any maximum of the density on a bond between two like atoms of a non-metal or metalloid to those atoms.", "Electrons between the atoms, as in an electride, count as an atom's unless the density has a maximum there.", "The values leave out spin–orbit coupling."], "structure": {"cell": {"a": 12.778, "c": 5.001}, "sites": [["Hf", "8h", 0.3624, 0.3624, 0], ["Hf", "8i", 0.1968, 0, 0], ["Co", "16k", 0.1479, 0.6479, 0.25], ["Si", "4e", 0, 0, 0.2489], ["Si", "8h", 0.2107, 0.2107, 0], ["Si", "8i", 0.4079, 0, 0], ["Si", "8j", 0.1971, 0.5, 0]], "relaxed_in": "r²SCAN", "starting_structure": "a calculated one from the Materials Project"}, "values": {"mean_charges_e": {"Hf": 1.44, "Co": -0.67, "Si": -0.44}, "charges_of_unlike_sites_e": {"Si1": -1.49, "Si2": -0.64, "Si3": 0.15, "Si4": -0.3}, "mean_basin_volumes_Å3": {"Hf": 13.4, "Co": 12.1, "Si": 14.6}}, "ground_state": {"method": "r²SCAN", "program": "our DFT code", "energy_above_hull_meV_per_atom": 0, "magnetic_order": "none"}, "run_times": {"this_property": ["Our DFT code, r²SCAN single point with Bader charges (30 atoms, 320 k-points): 46 s on 16 vCPUs (AMD EPYC)."]}}